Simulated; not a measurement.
{"formula": "In2S3", "space_group": "I4_1/amd", "property": "point defect", "of": {"defect": "N on S's site", "site": ["S", "16h", 0, 0.0066, 0.7493]}, "method": {"name": "HSE06 supercell at one k-point, with the atoms held where r²SCAN left them after a search in PBEsol, and corrected for its size", "program": "VASP 6.6.1, with our DFT code for the band gap and the permittivities, and pydefect 0.10.1 for the correction", "known_error": "Only two deep acceptors' levels were checked, which were 0.06 and 0.13 eV deeper than measured."}, "notes": ["VASP then ran HSE06 on six of the defect's structures and on the perfect cell, with the atoms held. Those are the states that were stable in r²SCAN or might become so, and the hybrid hasn't tested any other charge. The valence-band top is the perfect cell's highest level, moved by r²SCAN's step from its k-point to the true top, and the gap of 1.9 eV is HSE06's by our DFT code.", "The remaining notes are on the crystal's structure and ground state.", "The gap in r²SCAN is typically 20 to 30% too narrow, by our tests."], "caution": "Some of these results are doubtful; see the notes after them.", "values": {"host_band_gap_eV": 1.87, "stable_charges": null, "transition_levels": [{"charges": "+3/+2", "above_valence_band_eV": 0.74, "below_conduction_band_eV": 1.12}, {"charges": "+2/-1", "above_valence_band_eV": null, "below_conduction_band_eV": null}]}, "structure": {"origin_choice": 2, "cell": {"a": 7.678, "c": 32.653}, "sites": [["In", "8c", 0, 0, 0], ["In", "8e", 0, 0.25, 0.2045], ["In", "16h", 0, 0.018, 0.6679], ["S", "16h", 0, 0.0066, 0.7493], ["S", "16h", 0, 0.0118, 0.0778], ["S", "16h", 0, 0.0217, 0.4129]], "relaxed_in": "r²SCAN", "starting_structure": "a measured one from the Crystallography Open Database"}, "ground_state": {"method": "r²SCAN", "program": "our DFT code", "energy_above_hull_meV_per_atom": 0, "magnetic_order": "none"}, "notes_on_the_results": {"notes": ["Charges from +3 to −1 were calculated, in a supercell of 80 atoms whose images lie 10.9 Å apart. There, at one mean-value k-point, away from Γ, VASP relaxed 22 defect structures with PBEsol, and then, with r²SCAN, the best at each charge that the defect held. A relaxation stops, often at its first step in the second functional, once it is predicted to gain under 4 meV more in the first or 8 meV in the second, and that gain is counted. One that runs out of steps may have up to 50 meV left. The size correction (after Kumagai and Oba) uses a static permittivity of 12.2 to 12.8 by axis. Of three sites it is on the one that is lowest at a charge of −1, by 0.12 and 1.01 eV in PBEsol. Its other charges were started only there, and on another site its levels may differ.", "The study in r²SCAN has these doubts. The closed shell at a charge of +1 came out unstable beside a stable open one, from whose structure it wasn't started. So a lower form or spin of it may have been missed, and its energy and levels aren't settled. That charge may be the lowest in mid-gap, so the energy there isn't settled. The hybrid ran only on its structures, so a level beside a charge of +1 isn't settled here either.", "As the Fermi level rises through the gap, the defect's charge seems to go from +3 to +2, then −1. (+3/+2) lies 0.74 eV above the valence-band top and 1.12 eV below the conduction-band bottom. (+2/−1) isn't settled, and came out 0.87 eV above the valence-band top and 1.00 eV below the conduction-band bottom. It takes more than one electron at once (negative U), and there the charge +1 lies 0.65 eV higher and 0 lies 0.34 eV higher.", "Counting from the valence-band top, the study from r²SCAN's energies, in the same gap, has (+3/+2) at 0.71 eV; (+2/−1) at 0.80 eV. Not all of that study's levels are settled.", "At a charge of −1, it has 4 In at 2.12 to 2.26 Å, where S had 4 In at 2.48 to 2.68 Å. At a charge of +2, with one unpaired electron and 58% of the atoms' spin on one N, it has 1 S at 1.65 Å and 2 In at 2.16 to 2.19 Å, where S had 4 In at 2.48 to 2.68 Å (of which 2 In are now 4.07 to 7.02 Å away), and lies 2.6 Å off the site, and one In atom has moved 2.3 Å away from the defect's site. At a charge of +3, it has 1 S at 1.61 Å and 2 In at 2.21 to 2.24 Å, where S had 4 In at 2.48 to 2.68 Å (of which 2 In are now 4.66 to 7.69 Å away), and lies 3.5 Å off the site, and one In atom has moved 2.4 Å away from the defect's site, and two S have formed a bond of 2.35 Å.", "At a charge of +2 and +3 it has moved so far that it is really an interstitial beside a vacancy. Only the nearest neighbours are listed, so longer bonds may be left out."]}, "run_times": {"this_property": ["Our DFT code, r²SCAN single point (40 atoms, 9 k-points): 25 s on 4 vCPUs (Intel Xeon Platinum 8259CL).", "Our DFT code, HSE06 single point with band energies (40 atoms, 9 k-points, bands at 1 k-point): 75 s on 32 vCPUs (AMD EPYC).", "Our DFT code, r²SCAN single point with band energies (40 atoms, 25 k-points, bands at 4 k-points): 55 s on 4 vCPUs (Intel Xeon Platinum 8259CL).", "Our DFT code, r²SCAN DFPT Γ-point phonons, permittivity and Born charges with their ground state (40 atoms, 25 k-points, further k-points of its own for the field's response): 10 s on one H100 GPU.", "pydefect, finite-size charge corrections, 36 runs: 2 to 3 s each on 4 vCPUs (AMD EPYC), summing to 1.8 min.", "Its runs, timed or not, include those on the perfect crystal, and the semilocal search for the defect's structures."]}}